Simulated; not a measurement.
{"formula": "GdBO3", "space_group": "C2/c", "property": "phonon spectrum", "method": {"name": "harmonic phonons by finite displacements in r²SCAN", "program": "The DFT code for the forces and phonopy 4.13 for the interpolation, with our own scripts for the force constants and sums", "known_error": "In our tests of r²SCAN on magnetic insulators, mostly with a U, the highest optical frequency at Γ, without any longitudinal shift, was typically 1% from the measured one and at worst 35% (17 crystals), and the entropy, which lacks the spins' part, up to 22% too low (4)."}, "notes": ["The force constants are from frozen waves at 6 distinct wavevectors, on a superlattice that is at least 13 Å across.", "Its magnetic state has less symmetry than its space group, as has any distortion that comes with it, which can split modes, and where it makes two kinds of one named point, the softer is listed.", "The LO–TO splitting is from Born charges and ε∞ found by perturbation theory with PBEsol, on the crystal as relaxed in PBEsol, so the longitudinal modes and the highest frequency are less sure than the rest.", "The sums over the modes are given whether or not the crystal survives to each temperature, and leave out anharmonicity, thermal expansion and the spins' part.", "An instability between the calculated wavevectors could be missed, as could a weak one to a uniform strain.", "The Debye temperature is that of a Debye spectrum with the same mean frequency, and can lie far from the usual one, which rests on the sound waves.", "The dispersion's lines are in the reciprocal axes of the conventional cell, and run from Γ up to the wave that doubles the primitive cell. A point with * is interpolated, which is least sure for the lowest branches, and can make a real mode imaginary. At ζ = 0 the longitudinal modes have their shift for that direction.", "Wavevectors q are in the reciprocal axes of the conventional cell.", "The remaining notes are on the crystal's structure and ground state.", "The gap in r²SCAN is typically 20 to 30% too narrow, by our tests.", "r²SCAN can choose the wrong magnetic order, or give one to a crystal that really has none."], "caution": "The crystal's structure or ground state is in some doubt; see the notes after the results.", "structure": {"cell": {"a": 11.48, "b": 6.638, "c": 9.675, "beta": 112.89}, "sites": [["Gd", "4c", 0.25, 0.25, 0], ["Gd", "8f", 0.0858, 0.2433, 0.4993], ["B", "4e", 0, 0.8208, 0.25], ["B", "8f", 0.1185, 0.4637, 0.247], ["O", "4e", 0, 0.3692, 0.25], ["O", "8f", 0.0475, 0.0691, 0.8898], ["O", "8f", 0.1062, 0.3105, 0.7479], ["O", "8f", 0.1257, 0.409, 0.1058], ["O", "8f", 0.2205, 0.409, 0.3868]], "relaxed_in": "r²SCAN", "starting_structure": "a calculated one from the Materials Project"}, "values": {"has_imaginary_modes": false, "highest_frequency_cm-1": 1184, "optical_frequencies_at_gamma_cm-1": [88, 88, 115, 116, 126, 130, 140, 141, 141, 144, 148, 150, 153, 157, 200, 202, 204, 205, 206, 232, 236, 247, 248, 248, 260, 261, 262, 277, 285, 291, 296, 318, 372, 373, 377, 384, 388, 390, 395, 406, 409, 410, 416, 417, 421, 469, 478, 496, 506, 561, 562, 566, 566, 608, 616, 637, 648, 666, 671, 679, 679, 692, 701, 710, 715, 768, 768, 823, 827, 831, 831, 894, 897, 899, 899, 974, 974, 988, 990, 990, 997, 1002, 1020, 1020, 1022, 1025, 1183], "frequencies_at_zone_boundary_cm-1": {"q = (0, 0, 1/2)": [67, 67, 68, 68, 109, 109, 128, 128, 132, 132, 140, 140, 142, 142, 150, 151, 154, 154, 208, 208, 214, 214, 220, 220, 237, 237, 260, 260, 270, 270, 288, 288, 302, 302, 355, 355, 387, 387, 394, 394, 397, 397, 402, 402, 418, 418, 430, 430, 480, 480, 496, 496, 562, 562, 566, 566, 612, 612, 632, 632, 677, 677, 679, 679, 697, 697, 713, 713, 768, 768, 824, 824, 831, 831, 895, 895, 899, 899, 969, 969, 992, 992, 1007, 1007, 1014, 1014, 1024, 1024, 1180, 1180], "q = (1/2, 1/2, 1/2)": [87, 92, 93, 102, 103, 105, 107, 110, 113, 117, 129, 133, 150, 152, 157, 159, 164, 178, 197, 204, 219, 229, 233, 233, 242, 244, 259, 261, 277, 281, 283, 288, 293, 312, 317, 345, 362, 363, 368, 371, 374, 391, 395, 402, 403, 421, 428, 446, 474, 508, 515, 518, 563, 566, 574, 575, 619, 622, 637, 640, 642, 660, 670, 671, 698, 701, 708, 723, 768, 768, 834, 834, 857, 876, 888, 892, 899, 904, 971, 977, 983, 986, 1007, 1023, 1023, 1025, 1044, 1049, 1076, 1079], "q = (1/2, 1/2, 0)": [88, 90, 93, 94, 103, 105, 107, 112, 122, 122, 126, 142, 144, 147, 158, 161, 173, 174, 193, 209, 216, 229, 235, 237, 239, 245, 254, 258, 273, 280, 288, 296, 297, 306, 324, 325, 362, 365, 366, 376, 381, 390, 403, 404, 410, 411, 414, 449, 492, 494, 507, 534, 563, 564, 573, 576, 617, 624, 633, 638, 645, 658, 670, 671, 700, 702, 710, 715, 767, 768, 831, 832, 851, 885, 886, 898, 903, 915, 974, 974, 986, 990, 1002, 1009, 1025, 1031, 1034, 1038, 1071, 1092], "q = (1, 0, 1/2)": [88, 88, 96, 96, 103, 103, 109, 109, 122, 122, 131, 131, 152, 152, 154, 154, 171, 171, 200, 200, 228, 228, 234, 234, 254, 254, 265, 265, 267, 267, 288, 288, 296, 296, 324, 324, 362, 362, 372, 372, 386, 386, 404, 404, 409, 409, 433, 433, 502, 502, 508, 508, 566, 566, 573, 573, 620, 620, 636, 636, 652, 652, 670, 670, 701, 701, 713, 713, 768, 768, 837, 837, 871, 871, 889, 889, 907, 907, 974, 974, 990, 990, 1004, 1004, 1026, 1026, 1037, 1037, 1083, 1083], "q = (1, 0, 0)": [89, 92, 93, 96, 96, 107, 110, 111, 112, 119, 133, 134, 146, 148, 159, 164, 172, 179, 195, 202, 217, 223, 230, 241, 243, 248, 249, 249, 285, 285, 287, 290, 300, 311, 320, 346, 362, 362, 364, 374, 374, 382, 395, 402, 408, 410, 425, 445, 481, 508, 509, 534, 566, 569, 571, 571, 619, 621, 634, 641, 649, 651, 669, 671, 701, 701, 708, 719, 767, 768, 834, 843, 846, 880, 885, 895, 900, 907, 975, 976, 977, 986, 1005, 1019, 1021, 1037, 1040, 1051, 1075, 1078]}, "dispersion_cm-1": {"(ζ, 0, 0)": {"ζ = 0": [0, 0, 0, 88, 88, 115, 116, 126, 130, 140, 141, 141, 144, 148, 152, 153, 157, 200, 203, 204, 206, 232, 236, 247, 248, 248, 260, 261, 261, 277, 285, 285, 291, 296, 343, 373, 375, 377, 384, 388, 395, 406, 408, 409, 410, 416, 417, 421, 469, 478, 496, 506, 561, 562, 566, 566, 608, 616, 637, 648, 666, 671, 679, 679, 692, 701, 710, 715, 768, 769, 827, 831, 831, 882, 897, 899, 899, 918, 974, 975, 988, 990, 997, 1002, 1020, 1020, 1022, 1022, 1053, 1183], "ζ = 1/2*": [57, 58, 90, 96, 99, 111, 118, 119, 122, 123, 131, 131, 133, 154, 157, 159, 168, 180, 193, 202, 216, 225, 236, 239, 240, 249, 255, 259, 272, 278, 288, 288, 295, 316, 337, 342, 362, 376, 379, 383, 389, 393, 395, 399, 407, 410, 429, 437, 488, 493, 506, 507, 566, 566, 567, 569, 613, 619, 636, 648, 655, 659, 674, 675, 699, 706, 707, 708, 768, 769, 830, 837, 840, 881, 891, 899, 899, 913, 972, 978, 982, 983, 1004, 1009, 1019, 1027, 1031, 1038, 1054, 1147], "ζ = 1": [89, 92, 93, 96, 96, 107, 110, 111, 112, 119, 133, 134, 146, 148, 159, 164, 172, 179, 195, 202, 217, 223, 230, 241, 243, 248, 249, 249, 285, 285, 287, 290, 300, 311, 320, 346, 362, 362, 364, 374, 374, 382, 395, 402, 408, 410, 425, 445, 481, 508, 509, 534, 566, 569, 571, 571, 619, 621, 634, 641, 649, 651, 669, 671, 701, 701, 708, 719, 767, 768, 834, 843, 846, 880, 885, 895, 900, 907, 975, 976, 977, 986, 1005, 1019, 1021, 1037, 1040, 1051, 1075, 1078]}, "(0, ζ, 0)": {"ζ = 0": [0, 0, 0, 88, 88, 115, 116, 125, 130, 141, 141, 142, 144, 150, 150, 153, 157, 200, 202, 204, 205, 232, 236, 247, 248, 248, 260, 261, 262, 277, 285, 291, 296, 313, 318, 372, 373, 377, 385, 388, 390, 406, 406, 409, 410, 416, 421, 423, 469, 478, 496, 506, 561, 562, 566, 566, 608, 616, 637, 648, 666, 671, 679, 679, 692, 701, 710, 715, 768, 768, 823, 827, 831, 889, 894, 897, 899, 966, 974, 974, 990, 990, 997, 1001, 1002, 1020, 1020, 1022, 1025, 1183], "ζ = 1/2*": [78, 85, 94, 98, 106, 107, 111, 112, 117, 123, 133, 134, 143, 155, 155, 160, 171, 176, 194, 211, 226, 228, 235, 238, 238, 250, 253, 258, 270, 279, 280, 297, 299, 300, 321, 331, 362, 372, 372, 377, 382, 392, 396, 397, 403, 412, 417, 449, 489, 496, 512, 523, 565, 568, 571, 575, 616, 624, 639, 639, 645, 654, 670, 671, 699, 703, 705, 719, 767, 769, 834, 841, 845, 879, 893, 895, 900, 919, 974, 976, 988, 994, 996, 1005, 1022, 1033, 1040, 1041, 1053, 1103], "ζ = 1": [89, 92, 93, 96, 96, 107, 110, 111, 112, 119, 133, 134, 146, 148, 159, 164, 172, 179, 195, 202, 217, 223, 230, 241, 243, 248, 249, 249, 285, 285, 287, 290, 300, 311, 320, 346, 362, 362, 364, 374, 374, 382, 395, 402, 408, 410, 425, 445, 481, 508, 509, 534, 566, 569, 571, 571, 619, 621, 634, 641, 649, 651, 669, 671, 701, 701, 708, 719, 767, 768, 834, 843, 846, 880, 885, 895, 900, 907, 975, 976, 977, 986, 1005, 1019, 1021, 1037, 1040, 1051, 1075, 1078]}, "(0, 0, ζ)": {"ζ = 0": [0, 0, 0, 88, 88, 115, 116, 126, 130, 140, 141, 141, 144, 148, 150, 153, 157, 200, 203, 204, 206, 206, 232, 245, 247, 248, 248, 260, 261, 266, 279, 285, 291, 296, 372, 373, 377, 384, 388, 389, 395, 406, 409, 410, 411, 416, 417, 421, 469, 478, 496, 506, 561, 562, 566, 566, 608, 616, 637, 648, 666, 671, 679, 679, 694, 701, 710, 715, 768, 768, 823, 827, 831, 831, 894, 897, 899, 899, 974, 974, 988, 990, 997, 1002, 1020, 1020, 1022, 1024, 1162, 1183], "ζ = 1/4*": [38, 38, 67, 83, 84, 108, 118, 125, 133, 140, 141, 141, 144, 149, 151, 152, 155, 179, 205, 205, 208, 209, 229, 232, 239, 242, 254, 263, 270, 270, 278, 285, 292, 310, 346, 380, 384, 388, 388, 392, 396, 402, 406, 407, 407, 414, 421, 435, 472, 481, 496, 501, 561, 562, 566, 566, 609, 615, 628, 649, 664, 678, 679, 681, 695, 699, 711, 715, 768, 768, 823, 826, 831, 831, 894, 896, 899, 899, 968, 977, 984, 995, 1001, 1004, 1017, 1018, 1023, 1024, 1169, 1184], "ζ = 1/2": [67, 67, 68, 68, 109, 109, 128, 128, 132, 132, 140, 140, 142, 142, 150, 151, 154, 154, 208, 208, 214, 214, 220, 220, 237, 237, 260, 260, 270, 270, 288, 288, 302, 302, 355, 355, 387, 387, 394, 394, 397, 397, 402, 402, 418, 418, 430, 430, 480, 480, 496, 496, 562, 562, 566, 566, 612, 612, 632, 632, 677, 677, 679, 679, 697, 697, 713, 713, 768, 768, 824, 824, 831, 831, 895, 895, 899, 899, 969, 969, 992, 992, 1007, 1007, 1014, 1014, 1024, 1024, 1180, 1180]}}, "density_of_states": {"bin_width_cm-1": 100, "percent_of_modes": [5, 16, 16, 11, 7, 7, 10, 6, 8, 6, 8, 1]}, "mean_frequency_cm-1": 497, "mean_frequency_by_element_cm-1": {"Gd": 139, "B": 820, "O": 509}, "debye_temperature_of_the_mean_frequency_K": 954, "widest_gap_cm-1": 54, "branch_groups": [{"branches": 48, "range_cm-1": [0, 450], "kinetic_energy_percent": {"O": 58, "Gd": 37}}, {"branches": 4, "range_cm-1": [469, 534], "kinetic_energy_percent": {"O": 92}}, {"branches": 4, "range_cm-1": [561, 576], "kinetic_energy_percent": {"O": 89, "B": 11}}, {"branches": 8, "range_cm-1": [608, 682], "kinetic_energy_percent": {"O": 74, "B": 26}}, {"branches": 4, "range_cm-1": [692, 723], "kinetic_energy_percent": {"O": 87, "B": 13}}, {"branches": 2, "range_cm-1": [767, 769], "kinetic_energy_percent": {"O": 83, "B": 17}}, {"branches": 20, "range_cm-1": [823, 1184], "kinetic_energy_percent": {"B": 60, "O": 40}}], "zero_point_energy_meV_per_atom": 92.5, "vibrational_free_energy_meV_per_atom": {"50 K": 92, "100 K": 91, "200 K": 84, "298 K": 71, "600 K": 2, "1000 K": -143}, "vibrational_entropy_J_per_K_mol_atoms": {"50 K": 0.9, "100 K": 3.6, "200 K": 9.7, "298 K": 15.3, "600 K": 28.5, "1000 K": 40.1}, "isochoric_heat_capacity_J_per_K_mol_atoms": {"50 K": 2.2, "100 K": 6.1, "200 K": 11.9, "298 K": 15.9, "600 K": 21.5, "1000 K": 23.6}, "isochoric_specific_heat_at_298_K_J_per_g_K": 0.367, "mean_on_site_force_constant_N_per_m": {"Gd": 227, "B": 470, "O": 300}, "rms_displacement_along_one_axis_at_298_K_Å": {"Gd": 0.061, "B": 0.063, "O": 0.071}, "rms_displacement_along_one_axis_at_0_K_Å": {"Gd": 0.03, "B": 0.049, "O": 0.052}, "rms_displacement_by_axis_at_298_K_Å": {"Gd": {"a": 0.061, "b": 0.062, "c": 0.059}, "B": {"a": 0.065, "b": 0.065, "c": 0.061}, "O": {"a": 0.072, "b": 0.072, "c": 0.069}}}, "ground_state": {"method": "r²SCAN", "program": "dft", "energy_above_hull_meV_per_atom": 0, "magnetic_order": "antiferromagnetic", "kind_of_order_is_decided_in_this_method": false}, "notes_on_the_results": {"notes": ["The optical frequencies at Γ are without the shift of the longitudinal modes, which takes none above the highest.", "The zone's boundary is listed only where a wave doubles the cell. The softest mode there has 87% of its kinetic energy on Gd and 11% on O. Gd moves furthest.", "The forces are those of its calculated antiferromagnetic order at 0 K.", "The remaining notes are on the crystal's structure and ground state.", "The magnetic order is undecided, since the lowest states are too close to rank with confidence.", "The gap depends on the order: in r²SCAN and on the same k-points, another state, with a net moment of 2.3 μB per formula unit, has a gap that is 0.08 eV narrower."]}, "run_times": {"this_property": ["r²SCAN single point, 412 runs (spin-polarised): from 21 s (30 atoms, 32 k-points) to 63 s (60 atoms, 16 k-points) on 16 vCPUs (AMD EPYC), summing to 5.0 h.", "PBEsol single point, 2 runs (30 atoms, spin-polarised): 16 s (30 k-points) and 57 s (144 k-points) on 16 vCPUs (AMD EPYC).", "PBEsol relaxation (30 atoms, 30 k-points, spin-polarised, 6 steps): 28 s on 16 vCPUs (AMD EPYC).", "PBEsol single point with band energies, 2 runs (30 atoms, 144 k-points, spin-polarised): 81 s (bands at 61 k-points) and 2.3 min (bands at 134 k-points) on 16 vCPUs (AMD EPYC).", "PBEsol DFPT permittivity and Born charges with their ground state (30 atoms, 30 k-points, further k-points of its own for the field's response, spin-polarised): 1.8 min on 16 vCPUs (AMD EPYC).", "phonopy, phonon spectrum and thermal properties from given force constants (30 atoms): 35 s on 4 vCPUs (Intel Xeon).", "phonopy, phonon density of states from given force constants (30 atoms): 12 s on 4 vCPUs (Intel Xeon).", "phonopy, phonon dispersion from given force constants (30 atoms): 2 s on 4 vCPUs (Intel Xeon).", "Together these used 81 vCPU-hours."]}}